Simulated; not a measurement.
{"formula": "LaYNi2Si4", "space_group": "Amm2", "property": "Bader charges", "method": {"name": "r²SCAN, with Bader's analysis of the density", "program": "our DFT code", "known_error": "In our tests on over 100 crystals, our DFT code's and VASP's mean charges of an element differed by 0.01 e in the median, and by about 0.3 e at most, in perchlorates, where our DFT code's match a calculation with all the electrons."}, "notes": ["Sites are numbered by element in the order of the structure's list, and are given only where an element's atoms differ by 0.05 e or more.", "A Bader charge is not an oxidation state: in a salt it's usually smaller, and in an alloy it also counts how the atoms share the space.", "Our own script averages the atoms' charges, and gives any maximum of the density on a bond between two like atoms of a non-metal or metalloid to those atoms.", "Electrons between the atoms, as in an electride, count as an atom's unless the density has a maximum there."], "values": {"mean_charges_e": {"La": 1.45, "Y": 1.71, "Ni": -0.86, "Si": -0.36}, "charges_of_unlike_sites_e": {"Ni1": -0.96, "Ni2": -0.76, "Si1": 0.02, "Si2": -0.73, "Si3": -0.76, "Si4": 0.03}, "mean_basin_volumes_Å3": {"La": 20.1, "Y": 15.1, "Ni": 14.9, "Si": 17.9}}, "structure": {"cell": {"a": 4.027, "b": 4.108, "c": 16.505}, "sites": [["La", "2a", 0, 0, 0], ["Y", "2b", 0.5, 0, 0.2147], ["Ni", "2a", 0, 0, 0.7858], ["Ni", "2b", 0.5, 0, 0.4249], ["Si", "2a", 0, 0, 0.354], ["Si", "2a", 0, 0, 0.6496], ["Si", "2b", 0.5, 0, 0.5688], ["Si", "2b", 0.5, 0, 0.8542]], "relaxed_in": "r²SCAN", "starting_structure": "a calculated one from the Open Quantum Materials Database"}, "ground_state": {"method": "r²SCAN", "program": "our DFT code", "energy_above_hull_meV_per_atom": 8, "magnetic_order": "none"}, "run_times": {"this_property": ["Our DFT code, r²SCAN single point with Bader charges (8 atoms, 630 k-points): 50 s on 4 vCPUs (AMD EPYC)."]}}